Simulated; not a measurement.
{"series": "H₂O splitting across the bonds of silicon-rich hydrogenated amorphous silicon nitride (SiN:H) with 13% H", "what_changes": "the bond", "about": "These values are gathered from the members' own records, and the series may have further members that aren't given here. A pair of members is compared in the methods that have both. The methods disagree on it if two put it in opposite orders, each by more than any stated margin, and it's otherwise too close to tell if one is within that margin. Signs are counted likewise. A percentage is null where the mean size is within the margin. Agreement between methods doesn't show that they're right.", "quantities": [{"quantity": "the lowest top over the free gas, in eV", "methods_and_checks": ["Plane-wave PAW DFT in VASP 6.6.1, at Γ, in periodic amorphous cells with no surface, which a learned potential quenched or annealed and DFT relaxed. The learned potential PET-MAD searched the bonds, and r²SCAN+rVV10 repeated a few. The other methods are single points at its structures. A molecule H–Y splits across a bond M–X, to give M–Y and X–H. It reacts, with no second one to help it, and energies have no zero-point term. A top is a path's highest saddle, and its barrier counts from the lowest minimum found before it, inside the film. A lowest value is among the few bonds that DFT repeated, and a typical one is a mean over about three near the potential's median. Energies over the free gas include the strain of making room in a cell of fixed volume, which a surface would spare, and which can outweigh the bonds' own energies in a dense film or for a large molecule. At a metal, Y usually ends among several cations, of which M is only one and needn't be the nearest, so a film's different bonds can give much the same products. In a silicate X may have no second Si, so that the reaction there cuts no bridge between two Si. These reactions missed our thin check against measurements: the lowest energies of reaction were about 1.1 eV (530%) too low, the measured ones lay between our lowest and typical ones, and one of three orders was wrong. In small molecules all four functionals put such tops about 0.2 eV (15%) under CCSD(T)'s, so their agreement doesn't bound the error. A typical value is also unsure by about 0.2 eV (11 to 27%), from the choice of bonds. In films with a metal, a harder search moved values by up to 0.4 eV (about half their size), and a large molecule's typical ones by far more."], "members": [{"member": "Si–H", "r²SCAN+rVV10": 0.64, "r²SCAN": 0.87, "rev-vdW-DF2": 0.7, "PBE0-D3(BJ)": 0.73}, {"member": "Si–N", "r²SCAN+rVV10": -0.21, "r²SCAN": 0.02, "rev-vdW-DF2": -0.12, "PBE0-D3(BJ)": -0.15}, {"member": "Si–Si", "r²SCAN+rVV10": 0.13, "r²SCAN": 0.33, "rev-vdW-DF2": 0.29, "PBE0-D3(BJ)": 0.13}], "agreement": {"margin": 0.1, "all methods": {"on_each_member's_sign": {"agree": 2, "disagree": 0, "too_close_to_tell": 1}, "on_each_pair's_order": {"agree": 3, "disagree": 0}}, "r²SCAN against r²SCAN+rVV10": {"on_each_member's_sign": {"agree": 2, "disagree": 0, "too_close_to_tell": 1}, "on_each_pair's_order": {"agree": 3, "disagree": 0}, "mean_difference": 0.22, "mean_absolute_difference_as_percent_of_the_mean_size": 67.3, "mean_absolute_difference_in_changes_between_members_as_percent_of_their_mean_size": 3.5}, "rev-vdW-DF2 against r²SCAN+rVV10": {"on_each_member's_sign": {"agree": 3, "disagree": 0}, "on_each_pair's_order": {"agree": 3, "disagree": 0}, "mean_difference": 0.103, "mean_absolute_difference_as_percent_of_the_mean_size": 31.6, "mean_absolute_difference_in_changes_between_members_as_percent_of_their_mean_size": 11.8}, "PBE0-D3(BJ) against r²SCAN+rVV10": {"on_each_member's_sign": {"agree": 3, "disagree": 0}, "on_each_pair's_order": {"agree": 3, "disagree": 0}, "mean_difference": 0.05, "mean_absolute_difference_as_percent_of_the_mean_size": 15.3, "mean_absolute_difference_in_changes_between_members_as_percent_of_their_mean_size": 10.6}}}, {"quantity": "the barrier at the bond with the lowest top, in eV", "methods_and_checks": ["Plane-wave PAW DFT in VASP 6.6.1, at Γ, in periodic amorphous cells with no surface, which a learned potential quenched or annealed and DFT relaxed. The learned potential PET-MAD searched the bonds, and r²SCAN+rVV10 repeated a few. The other methods are single points at its structures. A molecule H–Y splits across a bond M–X, to give M–Y and X–H. It reacts, with no second one to help it, and energies have no zero-point term. A top is a path's highest saddle, and its barrier counts from the lowest minimum found before it, inside the film. A lowest value is among the few bonds that DFT repeated, and a typical one is a mean over about three near the potential's median. Energies over the free gas include the strain of making room in a cell of fixed volume, which a surface would spare, and which can outweigh the bonds' own energies in a dense film or for a large molecule. At a metal, Y usually ends among several cations, of which M is only one and needn't be the nearest, so a film's different bonds can give much the same products. In a silicate X may have no second Si, so that the reaction there cuts no bridge between two Si. These reactions missed our thin check against measurements: the lowest energies of reaction were about 1.1 eV (530%) too low, the measured ones lay between our lowest and typical ones, and one of three orders was wrong. In small molecules all four functionals put such tops about 0.2 eV (15%) under CCSD(T)'s, so their agreement doesn't bound the error. A typical value is also unsure by about 0.2 eV (11 to 27%), from the choice of bonds. In films with a metal, a harder search moved values by up to 0.4 eV (about half their size), and a large molecule's typical ones by far more."], "members": [{"member": "Si–H", "r²SCAN+rVV10": 1.24, "r²SCAN": 1.28, "rev-vdW-DF2": 1.27, "PBE0-D3(BJ)": 1.32}, {"member": "Si–N", "r²SCAN+rVV10": 0.43, "r²SCAN": 0.42, "rev-vdW-DF2": 0.43, "PBE0-D3(BJ)": 0.43}, {"member": "Si–Si", "r²SCAN+rVV10": 0.85, "r²SCAN": 0.85, "rev-vdW-DF2": 0.96, "PBE0-D3(BJ)": 0.82}], "agreement": {"margin": 0.1, "all methods": {"on_each_member's_sign": {"agree": 3, "disagree": 0}, "on_each_pair's_order": {"agree": 3, "disagree": 0}}, "r²SCAN against r²SCAN+rVV10": {"on_each_member's_sign": {"agree": 3, "disagree": 0}, "on_each_pair's_order": {"agree": 3, "disagree": 0}, "mean_difference": 0.01, "mean_absolute_difference_as_percent_of_the_mean_size": 2.0, "mean_absolute_difference_in_changes_between_members_as_percent_of_their_mean_size": 6.2}, "rev-vdW-DF2 against r²SCAN+rVV10": {"on_each_member's_sign": {"agree": 3, "disagree": 0}, "on_each_pair's_order": {"agree": 3, "disagree": 0}, "mean_difference": 0.0467, "mean_absolute_difference_as_percent_of_the_mean_size": 5.6, "mean_absolute_difference_in_changes_between_members_as_percent_of_their_mean_size": 13.6}, "PBE0-D3(BJ) against r²SCAN+rVV10": {"on_each_member's_sign": {"agree": 3, "disagree": 0}, "on_each_pair's_order": {"agree": 3, "disagree": 0}, "mean_difference": 0.0167, "mean_absolute_difference_as_percent_of_the_mean_size": 4.4, "mean_absolute_difference_in_changes_between_members_as_percent_of_their_mean_size": 13.6}}}, {"quantity": "the lowest energy of reaction, in eV", "methods_and_checks": ["Plane-wave PAW DFT in VASP 6.6.1, at Γ, in periodic amorphous cells with no surface, which a learned potential quenched or annealed and DFT relaxed. The learned potential PET-MAD searched the bonds, and r²SCAN+rVV10 repeated a few. The other methods are single points at its structures. A molecule H–Y splits across a bond M–X, to give M–Y and X–H. It reacts, with no second one to help it, and energies have no zero-point term. A top is a path's highest saddle, and its barrier counts from the lowest minimum found before it, inside the film. A lowest value is among the few bonds that DFT repeated, and a typical one is a mean over about three near the potential's median. Energies over the free gas include the strain of making room in a cell of fixed volume, which a surface would spare, and which can outweigh the bonds' own energies in a dense film or for a large molecule. At a metal, Y usually ends among several cations, of which M is only one and needn't be the nearest, so a film's different bonds can give much the same products. In a silicate X may have no second Si, so that the reaction there cuts no bridge between two Si. These reactions missed our thin check against measurements: the lowest energies of reaction were about 1.1 eV (530%) too low, the measured ones lay between our lowest and typical ones, and one of three orders was wrong. In small molecules all four functionals put such tops about 0.2 eV (15%) under CCSD(T)'s, so their agreement doesn't bound the error. A typical value is also unsure by about 0.2 eV (11 to 27%), from the choice of bonds. In films with a metal, a harder search moved values by up to 0.4 eV (about half their size), and a large molecule's typical ones by far more."], "members": [{"member": "Si–H", "r²SCAN+rVV10": -1.37, "r²SCAN": -1.26, "rev-vdW-DF2": -1.27, "PBE0-D3(BJ)": -1.21}, {"member": "Si–N", "note": "With the gas taken from the path's start, the film relaxes to a form 0.26 eV over its first, so energies over the bare film may be too high by as much, and the barrier off by as much.", "r²SCAN+rVV10": -1.29, "r²SCAN": -1.06, "rev-vdW-DF2": -1.08, "PBE0-D3(BJ)": -1.26}, {"member": "Si–Si", "r²SCAN+rVV10": -3.05, "r²SCAN": -2.84, "rev-vdW-DF2": -2.77, "PBE0-D3(BJ)": -2.86}], "agreement": {"margin": 0.1, "all methods": {"on_each_member's_sign": {"agree": 3, "disagree": 0}, "on_each_pair's_order": {"agree": 2, "disagree": 0, "too_close_to_tell": 1}}, "r²SCAN against r²SCAN+rVV10": {"on_each_member's_sign": {"agree": 3, "disagree": 0}, "on_each_pair's_order": {"agree": 2, "disagree": 0, "too_close_to_tell": 1}, "mean_difference": 0.183, "mean_absolute_difference_as_percent_of_the_mean_size": 9.6, "mean_absolute_difference_in_changes_between_members_as_percent_of_their_mean_size": 6.8}, "rev-vdW-DF2 against r²SCAN+rVV10": {"on_each_member's_sign": {"agree": 3, "disagree": 0}, "on_each_pair's_order": {"agree": 2, "disagree": 0, "too_close_to_tell": 1}, "mean_difference": 0.197, "mean_absolute_difference_as_percent_of_the_mean_size": 10.3, "mean_absolute_difference_in_changes_between_members_as_percent_of_their_mean_size": 10.2}, "PBE0-D3(BJ) against r²SCAN+rVV10": {"on_each_member's_sign": {"agree": 3, "disagree": 0}, "on_each_pair's_order": {"agree": 2, "disagree": 0, "too_close_to_tell": 1}, "mean_difference": 0.127, "mean_absolute_difference_as_percent_of_the_mean_size": 6.7, "mean_absolute_difference_in_changes_between_members_as_percent_of_their_mean_size": 9.1}}}, {"quantity": "a typical top over the free gas, in eV", "methods_and_checks": ["Plane-wave PAW DFT in VASP 6.6.1, at Γ, in periodic amorphous cells with no surface, which a learned potential quenched or annealed and DFT relaxed. The learned potential PET-MAD searched the bonds, and r²SCAN+rVV10 repeated a few. The other methods are single points at its structures. A molecule H–Y splits across a bond M–X, to give M–Y and X–H. It reacts, with no second one to help it, and energies have no zero-point term. A top is a path's highest saddle, and its barrier counts from the lowest minimum found before it, inside the film. A lowest value is among the few bonds that DFT repeated, and a typical one is a mean over about three near the potential's median. Energies over the free gas include the strain of making room in a cell of fixed volume, which a surface would spare, and which can outweigh the bonds' own energies in a dense film or for a large molecule. At a metal, Y usually ends among several cations, of which M is only one and needn't be the nearest, so a film's different bonds can give much the same products. In a silicate X may have no second Si, so that the reaction there cuts no bridge between two Si. These reactions missed our thin check against measurements: the lowest energies of reaction were about 1.1 eV (530%) too low, the measured ones lay between our lowest and typical ones, and one of three orders was wrong. In small molecules all four functionals put such tops about 0.2 eV (15%) under CCSD(T)'s, so their agreement doesn't bound the error. A typical value is also unsure by about 0.2 eV (11 to 27%), from the choice of bonds. In films with a metal, a harder search moved values by up to 0.4 eV (about half their size), and a large molecule's typical ones by far more."], "members": [{"member": "Si–H", "note": "It's over 3 bonds.", "r²SCAN+rVV10": 1.36, "r²SCAN": 1.58, "rev-vdW-DF2": 1.4, "PBE0-D3(BJ)": 1.41}, {"member": "Si–N", "note": "It's over 3 bonds. The potential found a path of this reaction's own at only 14 of 24 random bonds. M and X stay bonded at 3 of them.", "r²SCAN+rVV10": 1.31, "r²SCAN": 1.55, "rev-vdW-DF2": 1.34, "PBE0-D3(BJ)": 1.35}, {"member": "Si–Si", "note": "It's over 3 bonds. The potential found a path of this reaction's own at only 6 of 24 random bonds. M and X stay bonded at 1 of them.", "r²SCAN+rVV10": 1.57, "r²SCAN": 1.81, "rev-vdW-DF2": 1.62, "PBE0-D3(BJ)": 1.65}], "agreement": {"margin": 0.1, "all methods": {"on_each_member's_sign": {"agree": 3, "disagree": 0}, "on_each_pair's_order": {"agree": 2, "disagree": 0, "too_close_to_tell": 1}}, "r²SCAN against r²SCAN+rVV10": {"on_each_member's_sign": {"agree": 3, "disagree": 0}, "on_each_pair's_order": {"agree": 2, "disagree": 0, "too_close_to_tell": 1}, "mean_difference": 0.233, "mean_absolute_difference_as_percent_of_the_mean_size": 16.5, "mean_absolute_difference_in_changes_between_members_as_percent_of_their_mean_size": 7.7}, "rev-vdW-DF2 against r²SCAN+rVV10": {"on_each_member's_sign": {"agree": 3, "disagree": 0}, "on_each_pair's_order": {"agree": 2, "disagree": 0, "too_close_to_tell": 1}, "mean_difference": 0.04, "mean_absolute_difference_as_percent_of_the_mean_size": 2.8, "mean_absolute_difference_in_changes_between_members_as_percent_of_their_mean_size": 7.7}, "PBE0-D3(BJ) against r²SCAN+rVV10": {"on_each_member's_sign": {"agree": 3, "disagree": 0}, "on_each_pair's_order": {"agree": 2, "disagree": 0, "too_close_to_tell": 1}, "mean_difference": 0.0567, "mean_absolute_difference_as_percent_of_the_mean_size": 4.0, "mean_absolute_difference_in_changes_between_members_as_percent_of_their_mean_size": 15.4}}}, {"quantity": "a typical barrier, in eV", "methods_and_checks": ["Plane-wave PAW DFT in VASP 6.6.1, at Γ, in periodic amorphous cells with no surface, which a learned potential quenched or annealed and DFT relaxed. The learned potential PET-MAD searched the bonds, and r²SCAN+rVV10 repeated a few. The other methods are single points at its structures. A molecule H–Y splits across a bond M–X, to give M–Y and X–H. It reacts, with no second one to help it, and energies have no zero-point term. A top is a path's highest saddle, and its barrier counts from the lowest minimum found before it, inside the film. A lowest value is among the few bonds that DFT repeated, and a typical one is a mean over about three near the potential's median. Energies over the free gas include the strain of making room in a cell of fixed volume, which a surface would spare, and which can outweigh the bonds' own energies in a dense film or for a large molecule. At a metal, Y usually ends among several cations, of which M is only one and needn't be the nearest, so a film's different bonds can give much the same products. In a silicate X may have no second Si, so that the reaction there cuts no bridge between two Si. These reactions missed our thin check against measurements: the lowest energies of reaction were about 1.1 eV (530%) too low, the measured ones lay between our lowest and typical ones, and one of three orders was wrong. In small molecules all four functionals put such tops about 0.2 eV (15%) under CCSD(T)'s, so their agreement doesn't bound the error. A typical value is also unsure by about 0.2 eV (11 to 27%), from the choice of bonds. In films with a metal, a harder search moved values by up to 0.4 eV (about half their size), and a large molecule's typical ones by far more."], "members": [{"member": "Si–H", "note": "It's over 3 bonds.", "r²SCAN+rVV10": 1.87, "r²SCAN": 1.86, "rev-vdW-DF2": 1.83, "PBE0-D3(BJ)": 1.88}, {"member": "Si–N", "note": "It's over 3 bonds. The potential found a path of this reaction's own at only 14 of 24 random bonds. M and X stay bonded at 3 of them.", "r²SCAN+rVV10": 1.9, "r²SCAN": 1.9, "rev-vdW-DF2": 1.84, "PBE0-D3(BJ)": 1.89}, {"member": "Si–Si", "note": "It's over 3 bonds. The potential found a path of this reaction's own at only 6 of 24 random bonds. M and X stay bonded at 1 of them.", "r²SCAN+rVV10": 1.53, "r²SCAN": 1.54, "rev-vdW-DF2": 1.52, "PBE0-D3(BJ)": 1.62}], "agreement": {"margin": 0.1, "all methods": {"on_each_member's_sign": {"agree": 3, "disagree": 0}, "on_each_pair's_order": {"agree": 2, "disagree": 0, "too_close_to_tell": 1}}, "r²SCAN against r²SCAN+rVV10": {"on_each_member's_sign": {"agree": 3, "disagree": 0}, "on_each_pair's_order": {"agree": 2, "disagree": 0, "too_close_to_tell": 1}, "mean_difference": 0.0, "mean_absolute_difference_as_percent_of_the_mean_size": 0.4, "mean_absolute_difference_in_changes_between_members_as_percent_of_their_mean_size": 5.4}, "rev-vdW-DF2 against r²SCAN+rVV10": {"on_each_member's_sign": {"agree": 3, "disagree": 0}, "on_each_pair's_order": {"agree": 2, "disagree": 0, "too_close_to_tell": 1}, "mean_difference": -0.0367, "mean_absolute_difference_as_percent_of_the_mean_size": 2.1, "mean_absolute_difference_in_changes_between_members_as_percent_of_their_mean_size": 13.5}, "PBE0-D3(BJ) against r²SCAN+rVV10": {"on_each_member's_sign": {"agree": 3, "disagree": 0}, "on_each_pair's_order": {"agree": 2, "disagree": 0, "too_close_to_tell": 1}, "mean_difference": 0.03, "mean_absolute_difference_as_percent_of_the_mean_size": 2.1, "mean_absolute_difference_in_changes_between_members_as_percent_of_their_mean_size": 27.0}}}, {"quantity": "a typical energy of reaction, in eV", "methods_and_checks": ["Plane-wave PAW DFT in VASP 6.6.1, at Γ, in periodic amorphous cells with no surface, which a learned potential quenched or annealed and DFT relaxed. The learned potential PET-MAD searched the bonds, and r²SCAN+rVV10 repeated a few. The other methods are single points at its structures. A molecule H–Y splits across a bond M–X, to give M–Y and X–H. It reacts, with no second one to help it, and energies have no zero-point term. A top is a path's highest saddle, and its barrier counts from the lowest minimum found before it, inside the film. A lowest value is among the few bonds that DFT repeated, and a typical one is a mean over about three near the potential's median. Energies over the free gas include the strain of making room in a cell of fixed volume, which a surface would spare, and which can outweigh the bonds' own energies in a dense film or for a large molecule. At a metal, Y usually ends among several cations, of which M is only one and needn't be the nearest, so a film's different bonds can give much the same products. In a silicate X may have no second Si, so that the reaction there cuts no bridge between two Si. These reactions missed our thin check against measurements: the lowest energies of reaction were about 1.1 eV (530%) too low, the measured ones lay between our lowest and typical ones, and one of three orders was wrong. In small molecules all four functionals put such tops about 0.2 eV (15%) under CCSD(T)'s, so their agreement doesn't bound the error. A typical value is also unsure by about 0.2 eV (11 to 27%), from the choice of bonds. In films with a metal, a harder search moved values by up to 0.4 eV (about half their size), and a large molecule's typical ones by far more."], "members": [{"member": "Si–H", "note": "It's over 3 bonds.", "r²SCAN+rVV10": -1.09, "r²SCAN": -0.98, "rev-vdW-DF2": -0.97, "PBE0-D3(BJ)": -0.96}, {"member": "Si–N", "note": "It's over 3 bonds. The potential found a path of this reaction's own at only 14 of 24 random bonds. M and X stay bonded at 3 of them.", "r²SCAN+rVV10": 0.52, "r²SCAN": 0.76, "rev-vdW-DF2": 0.58, "PBE0-D3(BJ)": 0.54}, {"member": "Si–Si", "note": "It's over 3 bonds. The potential found a path of this reaction's own at only 6 of 24 random bonds. M and X stay bonded at 1 of them.", "r²SCAN+rVV10": -0.04, "r²SCAN": 0.18, "rev-vdW-DF2": 0.19, "PBE0-D3(BJ)": -0.05}], "agreement": {"margin": 0.1, "all methods": {"on_each_member's_sign": {"agree": 2, "disagree": 0, "too_close_to_tell": 1}, "on_each_pair's_order": {"agree": 3, "disagree": 0}}, "r²SCAN against r²SCAN+rVV10": {"on_each_member's_sign": {"agree": 2, "disagree": 0, "too_close_to_tell": 1}, "on_each_pair's_order": {"agree": 3, "disagree": 0}, "mean_difference": 0.19, "mean_absolute_difference_as_percent_of_the_mean_size": 34.5, "mean_absolute_difference_in_changes_between_members_as_percent_of_their_mean_size": 8.1}, "rev-vdW-DF2 against r²SCAN+rVV10": {"on_each_member's_sign": {"agree": 2, "disagree": 0, "too_close_to_tell": 1}, "on_each_pair's_order": {"agree": 3, "disagree": 0}, "mean_difference": 0.137, "mean_absolute_difference_as_percent_of_the_mean_size": 24.8, "mean_absolute_difference_in_changes_between_members_as_percent_of_their_mean_size": 10.6}, "PBE0-D3(BJ) against r²SCAN+rVV10": {"on_each_member's_sign": {"agree": 2, "disagree": 0, "too_close_to_tell": 1}, "on_each_pair's_order": {"agree": 3, "disagree": 0}, "mean_difference": 0.0467, "mean_absolute_difference_as_percent_of_the_mean_size": 9.7, "mean_absolute_difference_in_changes_between_members_as_percent_of_their_mean_size": 8.7}}}]}